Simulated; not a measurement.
{"formula": "Ca2FeO4", "space_group": "I4_1/acd", "property": "Bader charges", "method": {"name": "r²SCAN+U (U = 2.5 eV on Fe), with Bader's analysis of the density", "program": "our DFT code", "known_error": "In our tests on over 100 crystals, our DFT code's and VASP's mean charges of an element differed by 0.01 e in the median, and by about 0.3 e at most, in perchlorates, where our DFT code's match a calculation with all the electrons."}, "notes": ["Sites are numbered by element in the order of the structure's list, and are given only where an element's atoms differ by 0.05 e or more.", "A Bader charge is not an oxidation state: in a salt it's usually smaller, and in an alloy it also counts how the atoms share the space.", "Our own script averages the atoms' charges, and gives any maximum of the density on a bond between two like atoms of a non-metal or metalloid to those atoms.", "Electrons between the atoms, as in an electride, count as an atom's unless the density has a maximum there.", "The remaining notes are on the crystal's structure and ground state.", "r²SCAN+U can choose the wrong magnetic order, or give one to a crystal that really has none."], "caution": "The crystal's structure or ground state is in some doubt; see the notes after the results.", "values": {"mean_charges_e": {"Ca": 1.59, "Fe": 1.96, "O": -1.29}, "charges_of_unlike_sites_e": {"O1": -1.34, "O2": -1.24}, "mean_basin_volumes_Å3": {"Ca": 11.8, "Fe": 6.4, "O": 13.3}}, "structure": {"origin_choice": 2, "cell": {"a": 5.283, "c": 23.832}, "sites": [["Ca", "16d", 0, 0.25, 0.0521], ["Fe", "8a", 0, 0.25, 0.375], ["O", "16d", 0, 0.25, 0.2933], ["O", "16f", 0.2203, 0.4703, 0.125]], "relaxed_in": "r²SCAN+U (U = 2.5 eV on Fe)", "starting_structure": "a calculated one from the Alexandria database"}, "ground_state": {"method": "r²SCAN+U", "program": "our DFT code", "energy_above_hull_meV_per_atom": 5, "magnetic_order": "ferromagnetic", "kind_of_order_is_decided_in_this_method": false}, "notes_on_the_results": {"notes": ["The remaining notes are on the crystal's structure and ground state.", "The magnetic order is undecided, since the lowest states are too close to rank with confidence.", "The gap depends on the order: in r²SCAN+U and on the same k-points, another state, with opposed spins and no net moment, has a gap of 0.31 eV.", "The Fe ions lie on a symmetry axis and, by a rough count from the net moment, may have their d level partly filled, and no run started from a Jahn–Teller distortion that alternates from ion to ion. So r²SCAN+U could have missed a gap that needs such a distortion, or an order of the orbitals or charges.", "The crystal comes out as a metal with its U, which suits insulators: a U favours moments, and an order of charges or orbitals that would open a gap can be missed."]}, "run_times": {"this_property": ["Our DFT code, r²SCAN+U single point with Bader charges (28 atoms, 576 k-points, spin-polarised): 1.7 min on 16 vCPUs (Intel Xeon)."]}}